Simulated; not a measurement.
{"series": "The O–Zr system: Hall coefficients", "what_changes": "the structure, and the share of Zr where the formulas differ", "about": "These values are gathered from the members' own records, and the series may have further members that aren't given here. A pair of members is compared in the methods that have both. The methods disagree on it if two put it in opposite orders, each by more than any stated margin, and it's otherwise too close to tell if one is within that margin. Signs are counted likewise. A percentage is null where the mean size is within the margin. Agreement between methods doesn't show that they're right.", "quantities": [{"quantity": "the mean weak-field Hall coefficient at 295 K, for equal mean free paths, in 1e-10 m³/C", "methods_and_checks": ["Plane-wave PAW DFT, on perfect crystals at zero pressure, some of which may really be disordered, or stable only at another pressure or temperature. The main method is r²SCAN. Every method takes the main one's 0 K lattice. The transport is semiclassical, and the scattering isn't calculated: all states are assumed to have equal paths. The mean is a third of the Hall tensor's trace, and is negative for electrons. Our Hall coefficients missed their lab check, which was fixed beforehand for equal paths. In 15 nonmagnetic compounds at room temperature, two of them silicides and none an aluminide, the main method's differed from the measured ones by a median 59%, with one sign wrong, and 5 of 14 elements' signs were wrong too. For equal times the compounds' differed by 57%, with no sign wrong. With the phonons' own scattering they differed by 39%, with no sign wrong, in the 14 that gave a value. Most of the measurements are of films or were read off figures, and three doubtful ones were left out. Other studies of three of our worst misses, which we looked for only afterwards, differ from those used by up to tenfold and lie nearer to ours, so these figures may overstate our errors up to twofold."], "members": [{"member": "Zr3O (P6_322)", "note": "In HSE06 the program warned of a possible lower state, with a gap or unpaired spins, though true metals can get that warning too. None was searched for. For a field along at least one axis, the Hall coefficient's sign depends on the scattering. In r²SCAN its ρλ differs 3.3-fold between directions, so a polycrystal's Hall coefficient can lie far from this mean.", "r²SCAN": 2.33, "PBEsol": 3.35, "LAK": 0.983, "HSE06": 1.18, "r²SCAN with spin–orbit coupling": 2.31}, {"member": "Zr3O (R-3c)", "note": "In HSE06 the program warned of a possible lower state, with a gap or unpaired spins, though true metals can get that warning too. None was searched for. For a field along at least one axis, the Hall coefficient's sign depends on the scattering. In r²SCAN its bands' parts of the mean Hall coefficient for equal paths nearly cancel, so unequal scattering could change even its sign. In r²SCAN its ρλ differs 2.4-fold between directions, so a polycrystal's Hall coefficient can lie far from this mean.", "r²SCAN": -4.89, "PBEsol": -7.39, "LAK": -6.87, "HSE06": -9.64, "r²SCAN with spin–orbit coupling": -4.8}, {"member": "Zr3O (R32)", "note": "In HSE06 the program warned of a possible lower state, with a gap or unpaired spins, though true metals can get that warning too. None was searched for. In r²SCAN its bands' parts of the mean Hall coefficient for equal paths nearly cancel, so unequal scattering could change even its sign. In r²SCAN its ρλ differs 2.2-fold between directions, so a polycrystal's Hall coefficient can lie far from this mean. In LAK and r²SCAN with spin–orbit coupling the Hall tensor's terms change sharply with energy, which our row of energies may not resolve, so at 295 K it may be 10% off or more.", "r²SCAN": -3.26, "PBEsol": 0.761, "LAK": -7.91, "HSE06": -8.09, "r²SCAN with spin–orbit coupling": -3.2}], "agreement": {"margin": 0.05, "all methods": {"on_each_member's_sign": {"agree": 2, "disagree": 1}, "on_each_pair's_order": {"agree": 2, "disagree": 1}}, "PBEsol against r²SCAN": {"on_each_member's_sign": {"agree": 2, "disagree": 1}, "on_each_pair's_order": {"agree": 3, "disagree": 0}, "mean_difference": 0.847, "mean_absolute_difference_as_percent_of_the_mean_size": 72.0, "mean_absolute_difference_in_changes_between_members_as_percent_of_their_mean_size": 90.3}, "LAK against r²SCAN": {"on_each_member's_sign": {"agree": 3, "disagree": 0}, "on_each_pair's_order": {"agree": 2, "disagree": 1}, "mean_difference": -2.66, "mean_absolute_difference_as_percent_of_the_mean_size": 76.1, "mean_absolute_difference_in_changes_between_members_as_percent_of_their_mean_size": 45.7}, "HSE06 against r²SCAN": {"on_each_member's_sign": {"agree": 3, "disagree": 0}, "on_each_pair's_order": {"agree": 3, "disagree": 0}, "mean_difference": -3.58, "mean_absolute_difference_as_percent_of_the_mean_size": 102.4, "mean_absolute_difference_in_changes_between_members_as_percent_of_their_mean_size": 51.0}, "r²SCAN with spin–orbit coupling against r²SCAN": {"on_each_member's_sign": {"agree": 3, "disagree": 0}, "on_each_pair's_order": {"agree": 3, "disagree": 0}, "mean_difference": 0.0433, "mean_absolute_difference_as_percent_of_the_mean_size": 1.6, "mean_absolute_difference_in_changes_between_members_as_percent_of_their_mean_size": 1.5}}}, {"quantity": "the mean weak-field Hall coefficient at 295 K, for equal relaxation times, in 1e-10 m³/C", "methods_and_checks": ["Plane-wave PAW DFT, on perfect crystals at zero pressure, some of which may really be disordered, or stable only at another pressure or temperature. The main method is r²SCAN. Every method takes the main one's 0 K lattice. The transport is semiclassical, and the scattering isn't calculated: all states are assumed to have equal times. The mean is a third of the Hall tensor's trace, and is negative for electrons. Our Hall coefficients missed their lab check, which was fixed beforehand for equal paths. In 15 nonmagnetic compounds at room temperature, two of them silicides and none an aluminide, the main method's differed from the measured ones by a median 59%, with one sign wrong, and 5 of 14 elements' signs were wrong too. For equal times the compounds' differed by 57%, with no sign wrong. With the phonons' own scattering they differed by 39%, with no sign wrong, in the 14 that gave a value. Most of the measurements are of films or were read off figures, and three doubtful ones were left out. Other studies of three of our worst misses, which we looked for only afterwards, differ from those used by up to tenfold and lie nearer to ours, so these figures may overstate our errors up to twofold."], "members": [{"member": "Zr3O (P6_322)", "note": "In HSE06 the program warned of a possible lower state, with a gap or unpaired spins, though true metals can get that warning too. None was searched for. For a field along at least one axis, the Hall coefficient's sign depends on the scattering. In r²SCAN its ρλ differs 3.3-fold between directions, so a polycrystal's Hall coefficient can lie far from this mean.", "r²SCAN": 3.02, "PBEsol": 3.84, "LAK": 2.19, "HSE06": 2.56, "r²SCAN with spin–orbit coupling": 2.94}, {"member": "Zr3O (R-3c)", "note": "In HSE06 the program warned of a possible lower state, with a gap or unpaired spins, though true metals can get that warning too. None was searched for. For a field along at least one axis, the Hall coefficient's sign depends on the scattering. In r²SCAN its bands' parts of the mean Hall coefficient for equal paths nearly cancel, so unequal scattering could change even its sign. In r²SCAN its ρλ differs 2.4-fold between directions, so a polycrystal's Hall coefficient can lie far from this mean.", "r²SCAN": -9.54, "PBEsol": -10.8, "LAK": -10.4, "HSE06": -11.5, "r²SCAN with spin–orbit coupling": -9.84}, {"member": "Zr3O (R32)", "note": "In HSE06 the program warned of a possible lower state, with a gap or unpaired spins, though true metals can get that warning too. None was searched for. In r²SCAN its bands' parts of the mean Hall coefficient for equal paths nearly cancel, so unequal scattering could change even its sign. In r²SCAN its ρλ differs 2.2-fold between directions, so a polycrystal's Hall coefficient can lie far from this mean. In LAK and r²SCAN with spin–orbit coupling the Hall tensor's terms change sharply with energy, which our row of energies may not resolve, so at 295 K it may be 10% off or more.", "r²SCAN": -6.02, "PBEsol": 0.302, "LAK": -8.6, "HSE06": -8.67, "r²SCAN with spin–orbit coupling": -5.91}], "agreement": {"margin": 0.05, "all methods": {"on_each_member's_sign": {"agree": 2, "disagree": 1}, "on_each_pair's_order": {"agree": 3, "disagree": 0}}, "PBEsol against r²SCAN": {"on_each_member's_sign": {"agree": 2, "disagree": 1}, "on_each_pair's_order": {"agree": 3, "disagree": 0}, "mean_difference": 1.96, "mean_absolute_difference_as_percent_of_the_mean_size": 45.2, "mean_absolute_difference_in_changes_between_members_as_percent_of_their_mean_size": 60.4}, "LAK against r²SCAN": {"on_each_member's_sign": {"agree": 3, "disagree": 0}, "on_each_pair's_order": {"agree": 3, "disagree": 0}, "mean_difference": -1.42, "mean_absolute_difference_as_percent_of_the_mean_size": 23.0, "mean_absolute_difference_in_changes_between_members_as_percent_of_their_mean_size": 13.9}, "HSE06 against r²SCAN": {"on_each_member's_sign": {"agree": 3, "disagree": 0}, "on_each_pair's_order": {"agree": 3, "disagree": 0}, "mean_difference": -1.69, "mean_absolute_difference_as_percent_of_the_mean_size": 27.3, "mean_absolute_difference_in_changes_between_members_as_percent_of_their_mean_size": 17.4}, "r²SCAN with spin–orbit coupling against r²SCAN": {"on_each_member's_sign": {"agree": 3, "disagree": 0}, "on_each_pair's_order": {"agree": 3, "disagree": 0}, "mean_difference": -0.09, "mean_absolute_difference_as_percent_of_the_mean_size": 2.6, "mean_absolute_difference_in_changes_between_members_as_percent_of_their_mean_size": 3.3}}}, {"quantity": "the mean weak-field Hall coefficient at 295 K, for the phonons' own scattering, in 1e-10 m³/C", "methods_and_checks": ["Plane-wave PAW DFT, on perfect crystals at zero pressure, some of which may really be disordered, or stable only at another pressure or temperature. The main method is r²SCAN. The linearised Boltzmann equation was solved at 295 K, at each functional's own 0 K lattice and without spin–orbit coupling, with harmonic phonons and their couplings from density-functional perturbation theory. It leaves out thermal expansion, anharmonicity, defects and all other scattering. The mean is a third of the Hall tensor's trace, and is negative for electrons. Our Hall coefficients missed their lab check, which was fixed beforehand for equal paths. In 15 nonmagnetic compounds at room temperature, two of them silicides and none an aluminide, the main method's differed from the measured ones by a median 59%, with one sign wrong, and 5 of 14 elements' signs were wrong too. For equal times the compounds' differed by 57%, with no sign wrong. With the phonons' own scattering they differed by 39%, with no sign wrong, in the 14 that gave a value. Most of the measurements are of films or were read off figures, and three doubtful ones were left out. Other studies of three of our worst misses, which we looked for only afterwards, differ from those used by up to tenfold and lie nearer to ours, so these figures may overstate our errors up to twofold."], "members": [{"member": "Zr3O (P6_322)", "note": "In HSE06 the program warned of a possible lower state, with a gap or unpaired spins, though true metals can get that warning too. None was searched for. In r²SCAN its ρλ differs 3.3-fold between directions, so a polycrystal's Hall coefficient can lie far from this mean.", "r²SCAN": 4.91}, {"member": "Zr3O (R-3c)", "note": "In HSE06 the program warned of a possible lower state, with a gap or unpaired spins, though true metals can get that warning too. None was searched for. In r²SCAN its ρλ differs 2.4-fold between directions, so a polycrystal's Hall coefficient can lie far from this mean.", "r²SCAN": -4.1}]}, {"quantity": "the transverse magnetoresistance at 295 K, in 10 T and for a path of 10 nm, in %", "methods_and_checks": ["Plane-wave PAW DFT, on perfect crystals at zero pressure, some of which may really be disordered, or stable only at another pressure or temperature. The main method is r²SCAN. Every method takes the main one's 0 K lattice. The transport is semiclassical, and the scattering isn't calculated: all states are assumed to have equal paths. It's a mean over three axes at right angles, and has no lab check."], "members": [{"member": "Zr3O (P6_322)", "note": "In HSE06 the program warned of a possible lower state, with a gap or unpaired spins, though true metals can get that warning too. None was searched for.", "r²SCAN": 1.1, "PBEsol": 1.2, "LAK": 0.97, "HSE06": 1.0, "r²SCAN with spin–orbit coupling": 1.5}, {"member": "Zr3O (R-3c)", "note": "In HSE06 the program warned of a possible lower state, with a gap or unpaired spins, though true metals can get that warning too. None was searched for.", "r²SCAN": 2.7, "PBEsol": 2.9, "LAK": 2.6, "HSE06": 2.7, "r²SCAN with spin–orbit coupling": 2.5}, {"member": "Zr3O (R32)", "note": "In HSE06 the program warned of a possible lower state, with a gap or unpaired spins, though true metals can get that warning too. None was searched for.", "r²SCAN": 4.3, "PBEsol": 3.8, "LAK": 4.5, "HSE06": 4.9, "r²SCAN with spin–orbit coupling": 4.3}], "agreement": {"margin": 0.01, "all methods": {"on_each_member's_sign": {"agree": 3, "disagree": 0}, "on_each_pair's_order": {"agree": 3, "disagree": 0}}, "PBEsol against r²SCAN": {"on_each_member's_sign": {"agree": 3, "disagree": 0}, "on_each_pair's_order": {"agree": 3, "disagree": 0}, "mean_difference": -0.0667, "mean_absolute_difference_as_percent_of_the_mean_size": 9.9, "mean_absolute_difference_in_changes_between_members_as_percent_of_their_mean_size": 21.9}, "LAK against r²SCAN": {"on_each_member's_sign": {"agree": 3, "disagree": 0}, "on_each_pair's_order": {"agree": 3, "disagree": 0}, "mean_difference": -0.01, "mean_absolute_difference_as_percent_of_the_mean_size": 5.3, "mean_absolute_difference_in_changes_between_members_as_percent_of_their_mean_size": 10.3}, "HSE06 against r²SCAN": {"on_each_member's_sign": {"agree": 3, "disagree": 0}, "on_each_pair's_order": {"agree": 3, "disagree": 0}, "mean_difference": 0.167, "mean_absolute_difference_as_percent_of_the_mean_size": 8.6, "mean_absolute_difference_in_changes_between_members_as_percent_of_their_mean_size": 21.9}, "r²SCAN with spin–orbit coupling against r²SCAN": {"on_each_member's_sign": {"agree": 3, "disagree": 0}, "on_each_pair's_order": {"agree": 3, "disagree": 0}, "mean_difference": 0.0667, "mean_absolute_difference_as_percent_of_the_mean_size": 7.4, "mean_absolute_difference_in_changes_between_members_as_percent_of_their_mean_size": 18.8}}}]}